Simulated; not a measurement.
{"material": "amorphous Zn₆₂In₂₀Ga₁₃Sn₅ oxide", "family": "amorphous oxide semiconductors", "design": {"base": "Zn", "second": "In", "second_percent": 20, "third": "Ga", "third_percent": 13, "fourth": "Sn", "fourth_percent": 5}, "nominal_atomic_percent": {"Ga": 5.87, "In": 9.03, "O": 54.85, "Sn": 2.26, "Zn": 27.99}, "method": "One cell of this glass, which learned potentials quenched from the melt and DFT then relaxed. One cell's values scatter about the glass's. Springs kept the hot anions from pairing. So fast a quench leaves more disorder than a real glass has, and the composition may really crystallise or unmix. VASP then calculated the cells in r²SCAN+rVV10 at one k-point, without spin. A cell counts as relaxed if no force is over 0.15 eV/Å. A learned potential proposes how the ions follow a strain or a field, and directions in which it slides are pinned. That can leave one cell's modulus a fifth too high. The moduli are Voigt's averages, an upper bound. Neighbours are counted within 1.32 times the cation's usual distance to its three nearest anions, and their means are over the cations. The mean bond length averages each kind of bond's median. The formation energy is from the elements' crystals and molecules, whose runs had their own cutoff and k-meshes, with no correction. The electrons' responses are plain r²SCAN's. ε∞ is from our DFT code, by perturbation theory on a 3×3×3 mesh, with the cells as VASP had relaxed them. The ions' part of κ is VASP's, with Born charges from a finite field at one k-point. The spectrum is VASP's, of independent electrons on a 3×3×3 mesh, with the empty bands raised by HSE06's shift. Tauc's line is fitted where α is 30,000 to 200,000 per cm, and no gap is given where it ends well below the cells' lowest transitions. The index is at 633 nm, from our DFT code's ε∞, with that spectrum's dispersion.", "check_against_measurements": {"summary": "Against measurements on dense films and bulk glasses of oxides and oxynitrides, this method's mean error, and its root-mean-square error in a change, were: density 1% low and 5% (45 cases); Young's modulus 18% low and 21% (29 cases); index 1% high and 3% (34 cases); dielectric constant κ 3% low and 37% (76 cases); Tauc gap 13% low and 23% (31 cases, and 1 with no value). Over amorphous materials of all sorts, they were 1% high and 2% for 50 bond lengths, and 1% high and 13% for 53 coordination numbers. No formation energy or thermal conductivity was compared. Those cases had ε∞ from VASP's finite field at one k-point, so the index and κ with our DFT code's ε∞ haven't been compared with measurements.", "properties": {"density": {"bar": "met", "least_change_taken_as_resolved": "12%"}, "Young's modulus": {"bar": "missed, with an error in a change of 21% (23% among films), against a bar of 11% and 64% for predicting no change", "least_change_taken_as_resolved": "26%"}, "refractive index": {"bar": "missed, with an error in a change of 4.1% among films, against a bar of 3.5% and 19% for predicting no change", "least_change_taken_as_resolved": "7%"}, "dielectric constant κ": {"bar": "missed, with an error in a change of 37% (45% among films), against a bar of 15% and 90% for predicting no change", "least_change_taken_as_resolved": "57%"}, "mean bond length": {"bar": "missed, with an error in a change of 2.7% among films, against a bar of 2% and 22% for predicting no change", "least_change_taken_as_resolved": "4%"}, "mean coordination number": {"bar": "missed, with an error in a change of 13% (15% among films), against a bar of 10% and 69% for predicting no change", "least_change_taken_as_resolved": "17%"}}}, "atoms_in_the_cell": {"Ga": 6, "In": 10, "O": 57, "Sn": 2, "Zn": 29}, "density_g_per_cm3": 5.935, "youngs_modulus_gpa": 97.962, "mean_coordination": 4.511, "mean_bond_length_angstrom": 2.014, "formation_energy_ev_per_atom": -1.688, "static_dielectric_constant": 14.015, "refractive_index": 2.142, "bulk_modulus_gpa": 100.128, "shear_modulus_gpa": 36.637, "electronic_dielectric_constant": 4.283, "hse06_gap_between_levels_at_gamma_ev": 2.294, "failures": [], "structure_from_the_learned_potential": {"cubic_cell_side_angstrom": 10.915, "positions_angstrom": {"Ga": [[9.839, 1.409, 4.779], [1.353, 0.484, 10.404], [4.755, 3.277, 7.531], [0.422, 5.236, 0.993], [1.748, 0.063, 4.444], [0.056, 4.036, 3.923]], "In": [[5.241, 5.439, 10.064], [1.156, 9.287, 7.506], [8.71, 7.851, 7.908], [0.269, 5.663, 8.594], [4.209, 1.912, 4.467], [5.722, 7.375, 5.136], [7.206, 8.802, 0.489], [5.731, 0.121, 8.834], [10.56, 8.391, 10.532], [8.698, 6.047, 5.163]], "O": [[9.909, 9.4, 6.994], [0.357, 10.67, 8.903], [6.242, 9.083, 4.209], [4.364, 3.898, 3.755], [6.039, 1.958, 7.589], [1.155, 8.262, 5.582], [10.07, 2.512, 3.278], [8.042, 4.293, 6.171], [3.835, 6.809, 3.68], [7.326, 10.48, 7.511], [0.419, 1.688, 0.641], [1.45, 4.986, 4.79], [5.338, 8.919, 1.544], [5.945, 9.185, 9.831], [0.018, 2.948, 5.606], [1.527, 5.149, 10.391], [6.898, 3.628, 2.006], [1.918, 1.901, 9.281], [9.03, 1.37, 6.602], [5.044, 0.219, 5.509], [0.011, 7.015, 1.205], [7.875, 6.805, 1.112], [5.192, 4.915, 6.693], [9.654, 5.291, 3.446], [10.456, 3.756, 8.526], [3.334, 2.579, 6.512], [0.424, 9.99, 0.707], [7.267, 7.056, 6.681], [5.047, 5.593, 1.187], [3.376, 2.851, 0.996], [2.775, 9.731, 3.453], [6.373, 2.406, 4.737], [8.344, 1.379, 1.543], [10.078, 6.442, 6.782], [9.583, 6.726, 9.507], [5.1, 0.976, 2.653], [4.021, 7.927, 6.235], [2.242, 1.663, 3.725], [1.1, 7.816, 8.998], [10.843, 10.801, 4.325], [8.831, 9.287, 9.569], [2.9, 7.963, 0.718], [8.728, 9.438, 1.747], [8.975, 1.46, 9.586], [9.778, 4.266, 0.518], [2.965, 10.733, 0.283], [2.151, 10.726, 6.257], [7.124, 5.127, 9.393], [4.124, 6.896, 9.167], [1.978, 5.425, 7.341], [9.093, 7.966, 4.171], [5.738, 1.306, 10.506], [1.276, 4.325, 2.349], [6.766, 5.903, 4.108], [8.119, 0.453, 4.347], [3.786, 10.491, 8.342], [4.23, 3.883, 9.16]], "Sn": [[6.94, 0.936, 6.013], [9.262, 0.01, 8.265]], "Zn": [[2.469, 6.894, 10.12], [2.891, 5.094, 3.526], [6.959, 1.639, 2.932], [2.676, 1.116, 7.73], [7.515, 1.611, 10.786], [9.86, 0.206, 1.403], [0.91, 6.403, 5.916], [6.825, 5.586, 2.191], [8.52, 5.537, 10.622], [4.324, 7.281, 1.879], [7.963, 9.529, 3.552], [4.308, 1.118, 0.841], [1.695, 2.394, 1.977], [2.794, 8.102, 4.59], [2.08, 9.476, 1.623], [4.958, 10.019, 3.15], [8.859, 3.309, 1.99], [9.428, 7.17, 2.412], [1.721, 3.677, 6.336], [4.9, 3.677, 1.867], [4.105, 9.843, 6.552], [10.423, 2.741, 10.129], [7.04, 5.21, 7.518], [2.655, 3.432, 10.168], [9.472, 3.308, 6.99], [6.074, 4.276, 4.906], [10.316, 9.078, 5.07], [4.202, 9.169, 10.641], [3.758, 6.258, 7.389]]}}, "structure_relaxed_by_dft": {"cubic_cell_side_angstrom": 10.887, "positions_angstrom": {"Ga": [[9.819, 1.386, 4.766], [1.35, 0.48, 10.387], [4.753, 3.28, 7.52], [0.409, 5.229, 1.013], [1.75, 0.065, 4.432], [0.074, 4.016, 3.92]], "In": [[5.236, 5.462, 10.044], [1.163, 9.262, 7.499], [8.65, 7.871, 7.888], [0.238, 5.676, 8.578], [4.21, 1.912, 4.467], [5.677, 7.322, 5.122], [7.189, 8.809, 0.451], [5.728, 0.099, 8.81], [10.52, 8.392, 10.517], [8.677, 6.034, 5.135]], "O": [[9.893, 9.385, 6.99], [0.358, 10.649, 8.889], [6.188, 9.036, 4.194], [4.379, 3.884, 3.741], [6.034, 1.944, 7.582], [1.157, 8.247, 5.575], [10.071, 2.477, 3.258], [8.022, 4.283, 6.139], [3.858, 6.794, 3.677], [7.321, 10.429, 7.488], [0.412, 1.687, 0.651], [1.47, 4.981, 4.787], [5.328, 8.931, 1.486], [5.949, 9.104, 9.736], [0.031, 2.932, 5.6], [1.497, 5.127, 10.362], [6.884, 3.614, 1.914], [1.908, 1.904, 9.253], [9.019, 1.36, 6.591], [5.03, 0.223, 5.523], [0.018, 7.016, 1.215], [7.824, 6.803, 1.081], [5.181, 4.926, 6.668], [9.621, 5.247, 3.415], [10.429, 3.766, 8.504], [3.334, 2.571, 6.499], [0.423, 9.968, 0.731], [7.232, 7.045, 6.656], [5.005, 5.581, 1.188], [3.37, 2.826, 0.98], [2.785, 9.707, 3.439], [6.391, 2.387, 4.715], [8.323, 1.357, 1.547], [10.039, 6.443, 6.766], [9.525, 6.741, 9.485], [5.082, 0.976, 2.657], [3.994, 7.901, 6.23], [2.244, 1.676, 3.731], [1.092, 7.806, 8.995], [10.818, 10.749, 4.269], [8.8, 9.302, 9.57], [2.889, 7.929, 0.722], [8.712, 9.376, 1.747], [8.933, 1.495, 9.549], [9.751, 4.252, 0.52], [2.964, 10.68, 0.258], [2.144, 10.704, 6.251], [7.098, 5.056, 9.374], [4.114, 6.929, 9.162], [1.96, 5.418, 7.352], [9.062, 7.934, 4.17], [5.739, 1.253, 10.491], [1.296, 4.314, 2.349], [6.76, 5.89, 4.079], [8.105, 0.415, 4.344], [3.76, 10.416, 8.358], [4.221, 3.902, 9.147]], "Sn": [[6.932, 0.915, 5.999], [9.244, 0.026, 8.258]], "Zn": [[2.448, 6.845, 10.118], [2.905, 5.079, 3.501], [6.952, 1.612, 2.914], [2.677, 1.104, 7.719], [7.49, 1.714, 10.775], [9.852, 0.211, 1.454], [0.904, 6.39, 5.904], [6.794, 5.576, 2.17], [8.49, 5.516, 10.593], [4.34, 7.295, 1.873], [7.914, 9.484, 3.543], [4.294, 1.085, 0.838], [1.7, 2.378, 1.974], [2.781, 8.072, 4.57], [2.084, 9.44, 1.617], [4.924, 9.98, 3.113], [8.847, 3.316, 2.012], [9.371, 7.222, 2.374], [1.72, 3.676, 6.35], [4.886, 3.655, 1.841], [4.097, 9.804, 6.547], [10.402, 2.74, 10.103], [7.031, 5.198, 7.504], [2.636, 3.437, 10.137], [9.446, 3.295, 6.977], [6.088, 4.258, 4.889], [10.285, 9.054, 5.065], [4.165, 9.096, 10.508], [3.73, 6.26, 7.385]]}}, "run_times": ["r²SCAN response to a field in our DFT code, 4 runs (95 to 104 atoms): 27 to 31 s each on one H100."]}